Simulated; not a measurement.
{"formula": "KIBrF", "space_group": "R3m", "property": "Bader charges", "method": {"name": "r²SCAN+rVV10, with Bader's analysis of the density", "program": "our DFT code", "known_error": "In our tests on over 100 crystals, our DFT code's and VASP's mean charges of an element differed by 0.01 e in the median, and by about 0.3 e at most, in perchlorates, where our DFT code's match a calculation with all the electrons."}, "notes": ["A Bader charge is not an oxidation state: in a salt it's usually smaller, and in an alloy it also counts how the atoms share the space.", "Our own script averages the atoms' charges, and gives any maximum of the density on a bond between two like atoms of a non-metal or metalloid to those atoms.", "The values leave out spin–orbit coupling.", "The remaining notes are on the crystal's structure and ground state.", "The gap of a halide in r²SCAN+rVV10 is typically 25 to 35% too narrow, by our tests.", "With spin–orbit coupling a gap in r²SCAN+rVV10 is usually too narrow, so it needn't be nearer the real one than the gap without."], "structure": {"cell": {"a": 4.471, "c": 22.267}, "sites": [["K", "3a", 0, 0, 0], ["I", "3a", 0, 0, 0.4565], ["Br", "3a", 0, 0, 0.5739], ["F", "3a", 0, 0, 0.3566]], "relaxed_in": "r²SCAN+rVV10", "starting_structure": "a calculated one from the Open Quantum Materials Database"}, "values": {"mean_charges_e": {"K": 0.88, "I": 0.33, "Br": -0.45, "F": -0.76}, "mean_basin_volumes_Å3": {"K": 20.7, "I": 46.0, "Br": 42.0, "F": 16.9}}, "ground_state": {"method": "r²SCAN+rVV10", "program": "our DFT code", "energy_above_hull_meV_per_atom": 59, "magnetic_order": "none"}, "notes_on_the_results": {"notes": ["The basins leave out 2% of the cell, where the density is under 0.001 electrons per bohr³."]}, "run_times": {"this_property": ["Our DFT code, r²SCAN+rVV10 single point with Bader charges (4 atoms, 338 k-points): 19 s on 4 vCPUs (Intel Xeon)."]}}